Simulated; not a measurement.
{"formula": "ZnCrVO4", "space_group": "Imma", "property": "a calculation that gave no result", "of": {"calculation": "a slab", "settings": {"faces": 3, "most_electrons": 3000, "hybrid_electrons": 1650, "states": true, "thickness": 12, "hybrid": true}, "face": "(0 1 1)", "cut": "1 of 2"}, "method": {"name": "a slab, for the crystal as relaxed in r²SCAN+U (U = 1 eV on Cr and 1 eV on V)", "program": "dft"}, "notes": ["The remaining notes are on the crystal's structure and ground state.", "In our tests on oxides, the gap in r²SCAN with a U missed measured ones by 0.5 eV on average, and was about as often too wide as too narrow.", "r²SCAN+U can choose the wrong magnetic order, or give one to a crystal that really has none."], "structure": {"cell": {"a": 5.93, "b": 5.894, "c": 8.392}, "sites": [["Zn", "4e", 0, 0.25, 0.6239], ["Cr", "4c", 0.25, 0.25, 0.25], ["V", "4a", 0, 0, 0], ["O", "8h", 0, 0.0234, 0.2421], ["O", "8i", 0.2299, 0.25, 0.0118]], "relaxed_in": "r²SCAN+U (U = 1 eV on Cr and 1 eV on V)", "starting_structure": "a calculated one from the Alexandria database"}, "ground_state": {"method": "r²SCAN+U", "program": "dft", "energy_above_hull_meV_per_atom": 5, "magnetic_order": "ferrimagnetic"}, "notes_on_the_results": {"notes": ["The slab of (0 1 1) gave no values. A run needed more time or memory than it was given."]}, "run_times": {"this_calculation": ["The learned potential PET-OMat, first guess at the structure, which DFT may not use (14 atoms): 8 s on 4 vCPUs (AMD EPYC).", "The learned potential PET-OMat, screening and relaxations of candidate slabs, 4 runs (at most 96 atoms): from 1.9 min (1 face) to 6.7 min (12 faces) on 16 vCPUs (AMD EPYC), summing to 14 min.", "r²SCAN+U single point, 20 runs (spin-polarised): from 16 s (28 atoms, 40 k-points) to 34 min (140 atoms, 9 k-points, cell with vacuum) on 16 vCPUs (AMD EPYC), summing to 2.1 h.", "r²SCAN+U single point, 3 runs (14 atoms, spin-polarised): from 21 s (80 k-points) to 25 s (96 k-points) on 4 vCPUs (AMD EPYC), summing to 70 s.", "r²SCAN+U single point (140 atoms, 49 k-points, spin-polarised, cell with vacuum): 41 min on 32 vCPUs (AMD EPYC).", "r²SCAN+U relaxation in a fixed cell, 12 runs (spin-polarised): from 69 s (14 atoms, 80 k-points, 6 steps) to 31 min (140 atoms, 9 k-points, cell with vacuum, 11 steps) on 16 vCPUs (AMD EPYC), summing to 84 min.", "r²SCAN+U relaxation in a fixed cell (70 atoms, 49 k-points, spin-polarised, cell with vacuum, 12 steps): 16 min on 32 vCPUs (AMD EPYC).", "r²SCAN+U single point, out of memory (70 atoms, 100 k-points, spin-polarised, cell with vacuum): 31 s on 32 vCPUs (AMD EPYC).", "r²SCAN+U single point with band energies (140 atoms, 16 k-points, bands at 20 k-points, spin-polarised, cell with vacuum): 10 min on 16 vCPUs (AMD EPYC).", "r²SCAN+U single point with band energies (14 atoms, 48 k-points, bands at 1 k-point, spin-polarised): 14 s on 4 vCPUs (AMD EPYC).", "HSE06 single point with band energies (14 atoms, 48 k-points, bands at 4 k-points, spin-polarised): 50 s on 16 vCPUs (AMD EPYC).", "Together these used 94 vCPU-hours."]}}